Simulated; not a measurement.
{"formula": "Rh2CuAl4", "space_group": "P4/mmm", "property": "optical response and colour of a metal", "method": {"name": "r²SCAN", "program": "dft", "known_error": "In our tests on 21 metals, its reflectance near 633 nm missed the measured one by 4 percentage points in the median, but by 19 to 28 in copper, TiN and AuAl₂, and in an earlier test by 38 in VN."}, "notes": ["The spectrum is that of independent particles, without local fields or spin–orbit coupling. The free electrons' damping isn't calculated, but taken as 0.1 eV. The transitions between bands are smeared by 0.1 eV, and their lifetimes, which would smooth peaks and dips, are left out.", "A reflectance is a flat surface's at normal incidence, and the colour is that of its mirror reflection in daylight. They and ε are means over polarisations. The film is free-standing and has that mean ε, and the sunlight is AM1.5G. The sphere is far smaller than the wavelength, and a value for a range is a mean over photon energy. The dip is the lowest clear local minimum from 390 to 750 nm, and its place is only rough.", "The lowest plasmon is taken as the first energy at which ε₁ rises through zero with an ε₂ under 2, or under 5 if that zero is sharp. The strongest peak of energy loss can lie far higher. Over 8 eV ε₁ often grazes zero, so the plasmon can be many eV wide, and another zero could have counted. Its energy hasn't been tested against measurement."], "structure": {"cell": {"a": 4.161, "c": 5.896}, "sites": [["Rh", "1a", 0, 0, 0], ["Rh", "1d", 0.5, 0.5, 0.5], ["Cu", "1b", 0, 0, 0.5], ["Al", "4i", 0, 0.5, 0.2406]], "relaxed_in": "r²SCAN", "starting_structure": "a calculated one from the Alexandria database"}, "values": {"unscreened_plasma_energy_of_free_electrons_eV": 7.04, "least_unscreened_plasma_energy_over_polarisations_eV": 6.67, "polarisation_of_plasmon_and_onset": "none, as they are those of the mean ε", "lowest_plasmon_eV": 18.02, "interband_onset_eV": null, "reflectance_percent": {"450 nm": 32, "550 nm": 52, "633 nm": 79, "650 nm": 82}, "permittivity_at_633_nm": {"ε1": -9.3, "ε2": 4.1}, "dip_in_reflectance": {"wavelength_nm": 450, "reflectance_percent": 32}, "interband_ε2": {"0.5 eV": 55, "0.75 eV": 49, "1 eV": 19, "1.25 eV": 9.8, "1.5 eV": 5.6, "2 eV": 3.4, "3 eV": 8.6, "5 eV": 6.6}, "plasmonic_quality_−ε1/ε2_at_633_nm": 2.3, "colour_CIELAB": {"L*": 79, "a*": 15, "b*": 26, "C*": 30}, "sunlight_absorbed_by_an_opaque_piece_percent": 27, "daylight_through_a_10_nm_film_percent": 59, "width_of_hyperbolic_range_eV": 0.0, "absorption_of_a_small_sphere_in_water_um2_per_um3": {"400 to 700 nm": 31, "700 to 1350 nm": 2.0}, "mean_interband_ε2_from_800_to_2500_nm": 27}, "ground_state": {"method": "r²SCAN", "program": "dft", "energy_above_hull_meV_per_atom": 107, "magnetic_order": "none"}, "notes_on_the_results": {"notes": ["The free electrons' plasma energy is 7.04 eV (7.2 across c and 6.7 along c). The mean ε₁ first rises through zero at 2.55 eV, but with an ε₂ of 5.9 that is too damped to count as a plasmon. The lowest zero that is sharp, or has little loss, is the plasmon at 18.02 eV.", "Up to 8 eV, the mean ε₂ of the transitions between bands has a local peak of 10 at 3.4 eV. It is already over 1 at 0.3 eV, the lowest energy that is looked at, so no onset is given. A clear window, in which it stays under 1 just above the plasmon, is looked for only where the plasmon lies under 5 eV.", "Between 0.5 and 5 eV, a small sphere of it in water absorbs with its most prominent peak at 2.24 eV, where its cross-section for each volume is 55 μm² per μm³ and ε is −3.7 + 4.3i. The sphere's plasmon needs ε₁ near −3.5 and a small ε₂.", "From 4.30 eV to 4.64 eV, ε₁ is negative for one polarisation and positive for another, and that is the widest of several such stretches. But to count as hyperbolic it has to be larger in size than ε₂ in both, and no such range is 0.05 eV wide. Within that stretch it comes nearest at 4.40 eV, where ε is −0.84 + 6.9i across c and 0.75 + 5.8i along c."]}, "run_times": {"this_property": ["r²SCAN single point with independent-particle optics (7 atoms, 576 k-points, 77 bands, k·p interpolation between the k-points): 69 s on 4 vCPUs (AMD EPYC)."]}}